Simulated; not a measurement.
{"formula": "Au2Te3Se", "space_group": "P-1", "property": "electric field gradients and quadrupole couplings", "method": {"name": "r²SCAN+rVV10", "program": "dft", "known_error": "These runs use's own PAW data, which differ from the ground state's."}, "notes": ["The gradients are for atoms at rest. Vzz is the tensor's principal value of largest size. A coupling is the size of eQVzz/h, for the isotope's tabulated quadrupole moment Q (Stone, IAEA, INDC(NDS)-0833, 2021). A site's number counts its element's sites in the structure's order.", "Spin–orbit coupling is left out, which can move the gradients at and beside Au and Te. In our tests it moved some heavy elements' by next to nothing, and Bi's in Bi₂Se₃ by over half.", "At Te1, Te2, Te3 and Se, a coarser mesh of k-points may change the gradient by up to a quarter, or by 0.04 × 10²¹ V/m² where it is small."], "caution": "Some of these results are doubtful; see the notes after them.", "values": {"sites": {"Au1": {"Vzz_1e21_V_per_m2": -7.95, "asymmetry": 0.27, "Vzz_axis": "towards a neighbouring Te", "isotope": "197Au", "quadrupole_coupling_size_MHz": 105, "highest_NQR_line_MHz": 53.2}, "Au2": {"Vzz_1e21_V_per_m2": 25.0, "asymmetry": 0.22, "Vzz_axis": "at 89° to its shortest bond (to Se)", "isotope": "197Au", "quadrupole_coupling_size_MHz": 330, "highest_NQR_line_MHz": 166}, "Te1": {"Vzz_1e21_V_per_m2": 10.0, "asymmetry": 0.99}, "Te2": {"Vzz_1e21_V_per_m2": 42.1, "asymmetry": 0.13}, "Te3": {"Vzz_1e21_V_per_m2": -6.35, "asymmetry": 0.55}, "Se": {"Vzz_1e21_V_per_m2": 22.7, "asymmetry": 0.51}}}, "structure": {"cell": {"a": 6.602, "b": 6.637, "c": 8.369, "alpha": 68.47, "beta": 71.12, "gamma": 65.65}, "sites": [["Au", "2i", 0.2437, 0.2545, 0.3756], ["Au", "2i", 0.2546, 0.2509, 0.8706], ["Te", "2i", 0.06, 0.7242, 0.2925], ["Te", "2i", 0.3969, 0.7837, 0.4818], ["Te", "2i", 0.4458, 0.7853, 0.95], ["Se", "2i", 0.0982, 0.6966, 0.7776]], "relaxed_in": "r²SCAN+rVV10", "starting_structure": "a calculated one from the Alexandria database"}, "ground_state": {"method": "r²SCAN+rVV10", "program": "dft", "energy_above_hull_meV_per_atom": 53, "magnetic_order": "none"}, "notes_on_the_results": {"notes": ["By Löwdin's projections in the DFT code, Au1's d orbitals hold 9.59 electrons, and dxy + dx²−y² − (dxz + dyz)/2 − dz² is +0.07, with z along the axis of Vzz; Au2's d orbitals hold 9.59 electrons, and dxy + dx²−y² − (dxz + dyz)/2 − dz² is −0.16, with z along the axis of Vzz. These counts move charge from anions to cations, so they compare only between sites with like neighbours, and to about 0.03 electron. A positive imbalance makes Vzz more positive, but uneven p orbitals, which aren't counted, often outweigh it.", "The gradient at Au1 and Au2 is less sure than the known error says. Those of linear gold(I) were 11 to 38% too small, and those of square-planar gold(III) up to 1.9 mm/s off, most of all where the measured one is near zero.", "Where the asymmetry is near 1, Vzz's sign and axis say little."]}, "run_times": {"this_property": ["r²SCAN+rVV10 single point with electric field gradients (12 atoms, 700 k-points): 1.7 min on 16 vCPUs (Intel Xeon).", "r²SCAN+rVV10 single point with electric field gradients on a coarser k-mesh as a check (12 atoms, 320 k-points): 34 s on 16 vCPUs (Intel Xeon).", "r²SCAN+rVV10 single point (12 atoms, 320 k-points): 84 s on 16 vCPUs (Intel Xeon).", "Together these used 59 vCPU-minutes."]}}